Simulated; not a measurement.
{"subject": "Diffusion of one Ir adatom on Ti(0001) under 3% of biaxial tension", "series": ["Adatoms on Ti(0001) under 3% of biaxial tension, in which the adatom changes", "Ir adatoms on Ti(0001), under strain, in which the biaxial strain changes"], "substrate": "The cell has Ti₆₄ and one adatom, in 11.95 × 11.95 Å at 60°, and is 22.2 Å high. It was cut from the hcp crystal (a = 2.901 Å in PBEsol, and r²SCAN+rVV10's c/a of 1.580), with close-packed rows along x, and its lowest 32 atoms are held. In PBEsol the slab's moments of over 0.3 μB are of both signs. The clean slab was relaxed in each semilocal method, also from one random shake, which found nothing lower by over 0.02 eV. No other reconstruction was tried, whatever the real face does.", "method": {"PBEsol": "Plane-wave PAW in the DFT code, with a cutoff of 420 eV (the middle of a smooth one), 3 × 3 k-points centred on Γ, Gaussian smearing of 0.15 eV extrapolated to zero, and a dipole correction. Spin is collinear, with a free moment. Each site and saddle is converged to 0.03 eV/Å on DFT's own forces, and each saddle's DFT curvature along its path is negative or nearly zero, unless a doubt says otherwise. Forces had an SCF tolerance of 1e-6 eV an atom, which is looser than the default. Each energy had the default, and the program's search for lower electronic states. In a magnetic slab that search keeps the order of the slab's moments.", "r²SCAN+rVV10": "Converged in the same way at its own lattice constant (+0.9%), with a cutoff of 570 eV. Its points began at PBEsol's, and it had no search of its own for other sites or paths.", "RPBE": "Converged in the same way at its own lattice constant (+2.3%), with a cutoff of 420 eV. Its points began at PBEsol's, and it had no search of its own for other sites or paths.", "search": "The learned potential PET-MAD-S v1.6.0 and then PET-OMAD-S v1.0.0, corrected to this case's 30 PBEsol points, proposed the structures. From 6 unlike places it found 1 site and traced 1 path between sites, and 1 exchange with one surface atom, of which DFT followed the lowest if it came within about 0.6 eV of the hops. Every energy here is DFT's, but which sites a saddle joins, and the stability of each point in other directions, rest on that corrected potential.", "left_out": "The energies have no zero-point or thermal part, and no spin–orbit coupling. The cell is neutral, and the surface has no defects but those named."}, "known_errors": ["No measurement on a strained, capped, alloyed or partly covered metal was compared. Against 87 measured barriers on flat faces, mostly of metals, r²SCAN+rVV10's median error is 26% (0.08 eV), more often too high than too low, which misses our mark of 20%. Between cases that share an adatom or a substrate and differ by over 0.1 eV, it has the right order in 169 of 186 pairs, with a mean error of 47% of the mean difference. The measurements have errors too, and those of different laboratories sometimes differ severalfold. On the 67 that all three have, the median errors are 25% in r²SCAN+rVV10, 26% in PBEsol and 19% in RPBE.", "Against 26 measured adsorption energies of metal atoms, nearly all on metals, r²SCAN+rVV10's median error is 26% (0.53 eV; always guessing the measured median gives 15%), and it binds too strongly in 21. That misses our mark of 10%.", "A harder search from other starts, begun on another potential, was made for 24 random cases of this sort. It changed none of 31 barriers by over 0.03 eV, and 2 more had a value in only one of the searches. Rearranged structures are only met by chance, and it met one over 0.1 eV below the usual search's lowest in 1 of those cases. In one its lowest site was 1.6 eV (20%) higher.", "In 15 random cases on flat metals, two more layers with a finer k-mesh and more vacuum changed barriers by a mean of 0.01 eV (2% of their mean size) and at most 0.03 eV, and adsorption energies by a mean of 0.04 eV (1% or less of their mean size) and at most 0.14 eV. In 1 case the larger cell gave no barrier. In one more the two cells' lowest sites were unlike structures, 2.8 eV apart.", "In 11 random cases on flat metals, a wider cell changed barriers by a mean of 0.01 eV (3% of their mean size) and at most 0.07 eV, and adsorption energies by a mean of 0.04 eV (1% of their mean size) and at most 0.11 eV. In one more the two cells' lowest sites were unlike structures, 1.1 eV apart."], "meanings": "An adsorption energy is from the clean slab and the free atom, and is negative where the atom binds. A barrier for hopping is the highest saddle on the lowest route that was found from the adatom's lowest site to a copy of it, less that site's energy. A structure counts as rearranged, and not as a site, if an atom of the slab has left its place, or if the adatom lies over 2 Å below where it would touch the slab from above (by covalent radii). In an exchange the adatom takes a surface atom's place, and that atom becomes the adatom. Its barrier also counts from the lowest site.", "doubts": ["Some of these results are doubtful; see the notes after them."], "energies_eV": {"barrier for hopping, in the easiest direction": {"PBEsol": 0.343, "r²SCAN+rVV10": 0.197, "RPBE": 0.273}, "barrier for exchange with a surface atom": {"PBEsol": 0.914, "r²SCAN+rVV10": 0.964, "RPBE": 1.293}, "adsorption energy": {"PBEsol": -9.245, "r²SCAN+rVV10": -7.966, "RPBE": -7.643}}, "agreement_between_methods": ["The barrier for hopping spans 0.146 eV among these 3 methods, or 54% of their mean size.", "The adsorption energy spans 1.602 eV among these 3 methods, or 19% of their mean size.", "Of the easiest hop and exchange, the easiest hop is lower in PBEsol, r²SCAN+rVV10 and RPBE.", "They agree on the sign of each energy that more than one of them gives."], "rates_per_second": {"about": "At 25, 100, 250 and 400 °C, for crossing one copy of that saddle from the site that its barrier counts from, by transition-state theory with no tunnelling or recrossing. Every method takes PBEsol's prefactors, which treat the adatom alone, on a held slab, as a quantum harmonic oscillator. The prefactors haven't been checked against measurements, and an error of 0.1 eV in a barrier changes a rate 49-fold at 25 °C and 5.6-fold at 400 °C.", "hopping, in the easiest direction": {"prefactor": "2.4e12, 2.4e12, 2.4e12, 2.4e12 (from vibrations of 2.3, 2.3 and 5.0 THz at the site, and 2.4 and 4.8 THz across the saddle)", "PBEsol": "3.8e6, 5.6e7, 1.2e9, 6.5e9", "r²SCAN+rVV10": "1.1e9, 5.2e9, 3.0e10, 8.0e10", "RPBE": "5.8e7, 4.9e8, 5.6e9, 2.2e10", "fastest_over_slowest": "2.9e2, 94, 25, 12"}, "exchange with a surface atom": {"prefactor": "2.4e12, 2.4e12, 2.4e12, 2.4e12 (assumed to be that for hopping in the easiest direction, so these rates may be tenfold off or more)", "PBEsol": "8.5e-4, 1.1e0, 3.8e3, 3.4e5", "r²SCAN+rVV10": "1.2e-4, 2.3e-1, 1.2e3, 1.5e5", "RPBE": "3.4e-10, 8.3e-6, 8.4e-1, 5.0e2", "fastest_over_slowest": "2.5e6, 1.3e5, 4.5e3, 6.9e2"}}, "routes_in_PBEsol": {"barrier for hopping, in the easiest direction": "Routes of this height span the whole plane. On the corrected potential one of them has 1 move, of 3.0 Å, and advances by (3.0, 0.0) Å.", "barrier for exchange with a surface atom": "On the corrected potential the Ti atom that is pushed out ends 2.6 Å from where the adatom was."}, "sites_and_saddles_in_PBEsol": {"lowest site": {"place": "an fcc hollow (above no atom of the second layer)", "nearest_neighbours_A": "3 Ti at 2.37", "height_over_the_clean_slab's_outermost_atom_A": 1.61, "most_displaced_atom_of_the_slab": "Ti, by 0.13 Å", "adatom's_Hirshfeld_moment_muB_along_the_top_layer's": 0.0, "change_in_the_work_function_eV": -0.03, "atoms_around_the_adatom_A": "Ir 0.00 0.00 0.00; Ti -1.47 0.84 -1.66; Ti 1.48 0.84 -1.65; Ti 0.01 -1.70 -1.65; Ti 0.01 3.34 -1.53; Ti -2.90 -1.69 -1.54; Ti 2.92 -1.69 -1.54; Ti 0.01 1.75 -3.78; Ti -1.51 -0.89 -3.78; Ti 1.53 -0.89 -3.77"}, "saddle of the hop": {"energy_over_the_lowest_site_eV": 0.343, "place": "0.2 Å from an hcp hollow (above an atom of the second layer)", "nearest_neighbours_A": "1 Ti at 2.33, 2 Ti at 2.41", "height_over_the_clean_slab's_outermost_atom_A": 1.62, "most_displaced_atom_of_the_slab": "Ti, by 0.16 Å", "adatom's_Hirshfeld_moment_muB_along_the_top_layer's": -0.01, "change_in_the_work_function_eV": 0.01, "adatom's_rough_share_of_the_motion_along_the_path": 0.58, "atoms_around_the_adatom_A": "Ir 0.00 0.00 0.00; Ti 0.00 1.50 -1.78; Ti 1.44 -1.09 -1.60; Ti -1.44 -1.09 -1.60; Ti 2.96 1.49 -1.51; Ti -2.97 1.49 -1.52; Ti 0.00 -0.30 -3.83; Ti 0.00 -3.75 -1.61"}, "saddle of the exchange": {"energy_over_the_lowest_site_eV": 0.914, "nearest_neighbours_A": "1 Ti at 2.35, 1 Ti at 2.37, 1 Ti at 2.45, 1 Ti at 2.52, 1 Ti at 2.67", "height_over_the_clean_slab's_outermost_atom_A": 0.47, "most_displaced_atom_of_the_slab": "Ti, by 1.12 Å, with its neighbours 1 Ir at 2.37, 1 Ti at 2.49, 1 Ti at 2.55, 1 Ti at 2.64, 1 Ti at 2.70, 1 Ti at 2.84 Å", "adatom's_Hirshfeld_moment_muB_along_the_top_layer's": 0.01, "change_in_the_work_function_eV": 0.12, "adatom's_rough_share_of_the_motion_along_the_path": 0.5, "atoms_around_the_adatom_A": "Ir 0.00 0.00 0.00; Ti 0.97 2.08 -0.49; Ti -1.70 -1.59 -0.47; Ti 0.59 -0.23 -2.37; Ti 2.35 -0.85 -0.33; Ti -2.13 1.59 -0.28; Ti 0.67 -3.16 -0.47; Ti -2.34 0.01 -2.55; Ti -0.81 2.55 -2.55; Ti -0.80 -2.82 -2.63; Ti -4.04 -0.75 -0.45"}, "end of the exchange": {"nearest_neighbours_A": "1 Ti at 2.30, 1 Ti at 2.57, 1 Ti at 2.60, 1 Ti at 2.68, 1 Ti at 2.71", "height_over_the_clean_slab's_outermost_atom_A": -0.13, "most_displaced_atom_of_the_slab": "Ti, by 2.06 Å, with its neighbours 1 Ir at 2.30, 1 Ti at 2.69, 1 Ti at 2.70 Å", "place": "in the place of the atom that it pushed out", "adatom's_Hirshfeld_moment_muB_along_the_top_layer's": 0.02, "change_in_the_work_function_eV": -0.45, "atoms_around_the_adatom_A": "Ir 0.00 0.00 0.00; Ti -1.23 -0.65 1.84; Ti 1.30 0.93 -2.01; Ti 1.04 -2.37 0.22; Ti -1.51 2.20 0.19; Ti -0.34 -1.67 -2.11; Ti 2.78 0.04 0.22; Ti -1.72 0.82 -2.12; Ti 1.30 2.63 0.17; Ti -1.79 -2.51 -0.02; Ti -3.09 -0.08 -0.03; Ti 2.63 -1.66 -1.93; Ti -0.26 3.44 -1.96"}}, "clean_surface": {"work_function_eV": {"PBEsol": 4.32, "r²SCAN+rVV10": 3.99, "RPBE": 3.9}, "top_layer's_d_band_centre_from_the_Fermi_level_eV": {"PBEsol": {"Ti": 1.0}}, "largest_Hirshfeld_moment_of_an_atom_muB": {"PBEsol": 0.96, "r²SCAN+rVV10": 1.79, "RPBE": 1.29}}, "free_atom": {"moment_muB": {"PBEsol": 3.0, "r²SCAN+rVV10": 3.0, "RPBE": 3.0}}, "notes_on_the_results": {"doubts": ["For the saddle of the exchange, the program warned in r²SCAN+rVV10 of reoriented spins."]}, "run_times": ["r²SCAN+rVV10 relaxation of a bulk metal in the DFT code (2 atoms): 12 s on 8 vCPUs (AMD EPYC).", "r²SCAN+rVV10 relaxation of a clean slab (64 atoms): 1,279 s on 16 vCPUs (AMD EPYC).", "PBEsol relaxation of a bulk metal in the DFT code (2 atoms): 9 s on 8 vCPUs (AMD EPYC).", "PBEsol relaxation of a clean slab, 2 runs (64 atoms): 198 to 761 s each on 16 vCPUs (Intel Xeon).", "search for sites and paths on the learned potential PET-MAD-S v1.6.0 (65 atoms): 381 s on 8 vCPUs (Intel Xeon).", "PBEsol single points that steer the search in the DFT code, 3 runs (65 atoms): 533 to 1,136 s each on 16 vCPUs (AMD EPYC, AMD EPYC 9755, Intel Xeon).", "search for sites and paths on the learned potential PET-OMAD-S v1.0.0, corrected to the DFT points so far, 7 runs (65 atoms): 104 to 282 s each on 8 vCPUs (AMD EPYC, Intel Xeon).", "PBEsol points that settle a minimum, and its search for lower states, in the DFT code, 2 runs (65 atoms): 852 to 1,015 s each on 16 vCPUs (AMD EPYC, Intel Xeon 6975P-C).", "PBEsol points that settle a saddle, and its search for lower states, in the DFT code, 3 runs (65 atoms): 578 to 1,609 s each on 16 vCPUs (AMD EPYC, Intel Xeon 6975P-C).", "PBEsol single point of a clean slab, with the search for lower states, in the DFT code (64 atoms): 984 s on 16 vCPUs (AMD EPYC 9755).", "PBEsol states of a free atom in the DFT code (1 atoms): 30 s on 8 vCPUs (AMD EPYC).", "PBEsol single points for the adatom's vibrations in the DFT code, 2 runs (65 atoms): 607 to 1,257 s each on 16 vCPUs (Intel Xeon).", "r²SCAN+rVV10 single point of a clean slab, with the search for lower states, in the DFT code (64 atoms): 887 s on 16 vCPUs (Intel Xeon).", "r²SCAN+rVV10 states of a free atom in the DFT code (1 atoms): 242 s on 8 vCPUs (AMD EPYC).", "r²SCAN+rVV10 points that settle a minimum, and its search for lower states, in the DFT code (65 atoms): 1,594 s on 16 vCPUs (Intel Xeon 6975P-C).", "r²SCAN+rVV10 points that settle a saddle, and its search for lower states, in the DFT code, 2 runs (65 atoms): 1,713 to 5,741 s each on 16 vCPUs (Intel Xeon, Intel Xeon 6975P-C).", "RPBE relaxation of a bulk metal in the DFT code (2 atoms): 9 s on 8 vCPUs (AMD EPYC).", "RPBE relaxation of a clean slab, 2 runs (64 atoms): 195 to 349 s each on 16 vCPUs (AMD EPYC, AMD EPYC 9755).", "RPBE single point of a clean slab, with the search for lower states, in the DFT code (64 atoms): 366 s on 16 vCPUs (AMD EPYC).", "RPBE states of a free atom in the DFT code (1 atoms): 49 s on 8 vCPUs (AMD EPYC).", "RPBE points that settle a minimum, and its search for lower states, in the DFT code (65 atoms): 515 s on 16 vCPUs (AMD EPYC).", "RPBE points that settle a saddle, and its search for lower states, in the DFT code, 2 runs (65 atoms): 778 to 1,155 s each on 16 vCPUs (AMD EPYC, Intel Xeon).", "PBEsol points that settle a saddle, and its search for lower states, in the DFT code (65 atoms): 82 s on one H100.", "r²SCAN+rVV10 points that settle a saddle, and its search for lower states, in the DFT code (65 atoms): 137 s on one H100.", "RPBE points that settle a saddle, and its search for lower states, in the DFT code (65 atoms): 61 s on one H100."]}